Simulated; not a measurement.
{"formula": "MgAl2O4", "space_group": "Pnma", "property": "point defect", "of": {"defect": "Mg vacancy"}, "method": {"name": "r²SCAN supercell at one k-point, searched from several starting structures in PBEsol, corrected for its size, and set against HSE06's band edges", "program": "VASP 6.6.1, with our DFT code for the band edges and the permittivity, and pydefect 0.10.1 for the correction", "known_error": "This sort of defect wasn't checked systematically, but donors' levels deeper than 0.1 eV were 0.4 eV from measured ones on average, and anion vacancies' 0.6 eV, and localised holes were up to 0.8 eV too deep; formation energies were 0.5 eV off for Schottky and Frenkel pairs, nearly all in halides, and a like calculation of neutral oxygen vacancies was 0.8 eV off."}, "notes": ["Charges from +2 to −2 were calculated, in a supercell of 112 atoms whose images lie 10.3 Å apart. There, at one mean-value k-point, away from Γ, VASP relaxed 40 defect structures with PBEsol, and then, with r²SCAN, the best at each charge that the defect held. A relaxation stops, often at its first step in the second functional, once it is predicted to gain under 4 meV more in the first or 8 meV in the second, and that gain is counted. One that runs out of steps may have up to 50 meV left. The size correction (after Kumagai and Oba) uses a static permittivity of 12 to 20 by axis.", "At a charge of 0 or above, the vacancy's holes can bond the anions around it in many ways. So further starting structures brought those anions together, or moved one towards the empty site. The most promising new structures, if any, were also relaxed in r²SCAN, and count where it finds them clearly lower. A still lower one isn't ruled out.", "The remaining notes are on the crystal's structure and ground state.", "The measured crystal that matches it was made under high pressure, and may be only metastable at normal pressure.", "A real form can lie above another if it is made at high pressure or temperature. DFT can also misrank two forms, as r²SCAN puts rutile above anatase, and hcp Co above bcc.", "The gap in r²SCAN is typically 20 to 30% too narrow, by our tests."], "caution": "Some of these results are doubtful; see the notes after them.", "structure": {"cell": {"a": 8.661, "b": 2.784, "c": 9.932}, "sites": [["Mg", "4c", 0.2451, 0.25, 0.1524], ["Al", "4c", 0.0585, 0.25, 0.3834], ["Al", "4c", 0.0868, 0.25, 0.8967], ["O", "4c", 0.0883, 0.25, 0.5706], ["O", "4c", 0.2992, 0.25, 0.8315], ["O", "4c", 0.3799, 0.25, 0.5292], ["O", "4c", 0.4638, 0.25, 0.2838]], "relaxed_in": "r²SCAN", "starting_structure": "a measured one from the Crystallography Open Database"}, "values": {"host_band_gap_eV": 7.13, "stable_charges": [2, 0, -1, -2], "further_charges_may_be_stable": true, "transition_levels": [{"charges": "+2/0", "above_valence_band_eV": 0.85, "below_conduction_band_eV": 6.29}, {"charges": "0/-1", "above_valence_band_eV": null, "below_conduction_band_eV": null}, {"charges": "-1/-2", "above_valence_band_eV": 1.79, "below_conduction_band_eV": 5.34, "kind": "hole localised at the defect"}], "formation_energy_with_fermi_level_at_valence_band_top_eV": {"+2": 1.17, "0": 2.87, "-1": 3.74, "-2": 5.53}, "formation_energy_with_fermi_level_in_mid_gap_eV": -1.61, "growth_for_these_energies": {"favours_the_defect": "most", "chemical_potentials_from_elements_at_0_K_eV": {"Mg": -4.85}, "in_equilibrium_with": ["the phases into which the crystal would decompose, in its place", "O₂ gas at 1000 K and 1 bar", "solid MgO from the Materials Project"]}, "opposite_growth": {"chemical_potentials_from_elements_at_0_K_eV": {"Mg": -0.43}, "in_equilibrium_with": ["the phases into which the crystal would decompose, in its place", "elemental Al", "solid MgO from the Materials Project", "solid Mg₃Al₁₄O₂₄ from the Materials Project"], "adds_to_formation_energy_eV": 4.42}, "unpaired_electrons": {"+2": 0, "0": 0, "-1": 1, "-2": 0}, "capture_of_a_carrier": {"charge_before": -1, "captures": "electron", "zero_phonon_line_eV": 5.34, "relaxation_energy_eV": 1.6, "mean_phonon_energy_meV": 74, "huang_rhys_factor": 21.7, "classical_barrier_to_nonradiative_capture_eV": 2.18, "emission_peak_if_radiative_eV": 3.74, "emission_width_at_300_K_eV": 0.86}}, "ground_state": {"method": "r²SCAN", "program": "our DFT code", "energy_above_hull_meV_per_atom": 90, "magnetic_order": "none"}, "notes_on_the_results": {"notes": ["Aligned by the mean electrostatic potential, HSE06's valence-band top lies 0.88 eV below r²SCAN's, and its conduction-band bottom 0.03 eV above r²SCAN's, whose gap is 6.23 eV with the supercell's settings. Unless it is said below, a deep level stays put while those edges move, so its depth changes by that edge's shift.", "The level (+2/0) takes more than one electron at once, and there the charge +1 lies at most 0.85 eV higher (which is what a free hole adds to the charge of 0), so the size of any negative U isn't known. The level (0/−1) isn't settled, since if the localised hole comes out too deep, it comes out too near the valence band. The crossing (0/−2) doesn't depend on that, and lies 1.33 eV above the valence-band top. At the level (−1/−2) the hole is localised on a single O (one with 3 Al and 1 Mg neighbours). Its energy is taken from the orbital that it empties, in the distorted cell with that orbital filled, since r²SCAN would spread it out, and moves with the valence-band top from r²SCAN to HSE06.", "At a charge of −2, its 8 nearest O (at first 2.15 to 2.52 Å away) move about 0.1 Å outwards. At a charge of 0, its 8 nearest O (at first 2.15 to 2.52 Å away) move by up to 0.1 Å outwards and 0.2 Å inwards, and two O have formed a bond of 1.52 Å. At a charge of +2, its 8 nearest O (at first 2.15 to 2.52 Å away) move by up to 0.1 Å outwards and 0.3 Å inwards, and 4 atoms have between them formed 2 O–O bonds of 1.50 Å. At a charge of −1 the defect has the localised hole. 60% of its orbital is on one O, with 28% in all on two more O nearby. The first O's 3 bonds to Al, of 1.87 to 1.90 Å, lengthen by between 0.05 and 0.23 Å, and its bond to Mg, of 2.00 Å, lengthens by 0.11 Å.", "These energies put the crystal 49 meV per atom above its competing phases of other formulas, so it is taken as level with them, which narrows the chemical potentials' range or fixes them.", "At a charge of −1 the defect can capture an electron from the conduction-band bottom, which frees 5.34 eV. The atoms then move, by 1.9 amu^½ Å in mass-weighted distance, and give 1.60 eV to phonons, so the emission peaks at 3.74 eV. Of that relaxation, 0.46 eV is the correction for the cell's size, mostly for the ions' polarisation beyond it. The motion and its forces are only those within the cell. By the forces that set off that motion, the phonons' mean energy is 74 meV, and so the Huang–Rhys factor is 22. That makes the band 0.81 eV wide at half its height in the cold, and 0.86 eV at 300 K. The two states' parabolas cross 2.2 eV up, which is the classical barrier to capture without light. Any error in HSE06's gap passes into these energies. Stiff modes rule the phonons' mean energy, so the Huang–Rhys factor is a lower bound. In our tests in GaN, this method's emission peaks were 0.15 to 0.9 eV too low.", "By this method a hole also traps itself in the perfect crystal, by 1.00 eV, so no more than the rest of its depth binds it to the defect.", "These numbers aren't settled, and are only for information. Counted from the valence-band top, the runs put the level (0/−1) at 0.87 eV.", "O₂ is taken as no richer than at 1000 K and 1 bar, and all else is at 0 K. With the Fermi level less than 4.37 eV below the conduction-band bottom its energy is below zero, so it would form until it had pushed the Fermi level back.", "The level (+2/0) lies inside r²SCAN's own valence band, and would leave the gap if it moved with that edge to HSE06's. The charge −1 may not be stable, since its hole moves with a band edge that may lie far beyond HSE06's. By this method, the last hole at a charge of +2 is bound hardly more deeply, if at all, than one that traps itself in the perfect crystal, which gains 1.00 eV with its self-interaction avoided. So it may belong or pass to the host, and that charge may not be stable. HSE06 often makes so wide a gap too narrow, by a few tenths of an eV or, in the widest, by over 2 eV, so levels may lie further from one edge or both than is given, and one just inside the true gap may be missed. The edges' error also passes into the formation energies of charged states, and of those with a shallow or localised carrier.", "The remaining notes are on the crystal's structure and ground state.", "The crystal lies 90 meV per atom above another structure of this formula, a measured one (COD 9005807) in space group Fd-3m."]}, "run_times": {"this_property": ["Our DFT code, r²SCAN single point (28 atoms, 40 k-points): 9 s on 4 vCPUs (AMD EPYC).", "Our DFT code, HSE06 single point (28 atoms, 24 k-points): 32 s on 16 vCPUs (AMD EPYC).", "Our DFT code, r²SCAN single point with band energies (28 atoms, 108 k-points, bands at 4 k-points): 39 s on 4 vCPUs (Intel Xeon).", "Our DFT code, r²SCAN DFPT Γ-point phonons, permittivity and Born charges with their ground state (28 atoms, 40 k-points, further k-points of its own for the field's response): 45 s on 16 vCPUs (AMD EPYC).", "pydefect, finite-size charge corrections, 33 runs: 2 to 5 s each on 4 vCPUs, summing to 85 s.", "Its runs, timed or not, include those on the perfect crystal, and any on an element, but not those behind its hull of competing phases."]}}